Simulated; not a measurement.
{"formula": "GaAs", "space_group": "F-43m", "property": "point defect", "of": {"defect": "Ta on Ga's site"}, "method": {"name": "r²SCAN supercell at one k-point, searched from several starting structures in PBEsol, corrected for its size, and set against HSE06's band edges, with the energies of the states that are stable or nearly so from a larger supercell of 128 atoms", "program": "VASP 6.6.1, with our DFT code for the band edges and the permittivity, and pydefect 0.10.1 for the correction", "known_error": "Twenty-nine levels of Ti to Cu, nearly all in tetrahedral semiconductors, were 0.2 eV from measured ones on average, but both in gaps of over 3.5 eV were 0.8 too high; formation energies were 0.5 eV off for Schottky and Frenkel pairs, nearly all in halides, and a like calculation of neutral oxygen vacancies was 0.8 eV off; those tests had no larger supercell and no 4d or 5d guest."}, "notes": ["Each charge's spin was chosen at a k-point that splits degenerate levels, and in PBEsol unless another came close there, so a higher one may be the true one. Only the nearest neighbours are listed, so longer bonds may be left out.", "Spin–orbit coupling is left out, though it is strong in the 5d shell of Ta, so any level or spin that involves that shell is less sure."], "caution": "Some of these results are doubtful; see the notes after them.", "values": {"host_band_gap_eV": 1.35, "stable_charges": [2, 1, 0], "transition_levels": [{"charges": "+2/+1", "above_valence_band_eV": 0.17, "below_conduction_band_eV": 1.18}, {"charges": "+1/0", "above_valence_band_eV": 0.53, "below_conduction_band_eV": 0.83}], "formation_energy_with_fermi_level_at_valence_band_top_eV": {"+2": 1.93, "+1": 2.1, "0": 2.63, "-1": 4.41}, "formation_energy_with_fermi_level_in_mid_gap_eV": 2.63, "growth_for_these_energies": {"favours_the_defect": "most", "chemical_potentials_from_elements_at_0_K_eV": {"Ta": -0.93, "Ga": -0.57}, "in_equilibrium_with": ["solid TaAs from the Materials Project"]}, "unpaired_electrons": {"+2": 0, "+1": 1, "0": 2}, "capture_of_a_carrier": {"charge_before": 1, "captures": "electron", "zero_phonon_line_eV": 0.82, "relaxation_energy_eV": 0.11, "mean_phonon_energy_meV": 26, "huang_rhys_factor": 4.5, "classical_barrier_to_nonradiative_capture_eV": 1.1, "emission_peak_if_radiative_eV": 0.71, "emission_width_at_300_K_eV": 0.19}}, "structure": {"cell": {"a": 5.666}, "sites": [["Ga", "4a", 0, 0, 0], ["As", "4c", 0.25, 0.25, 0.25]], "relaxed_in": "r²SCAN", "starting_structure": "a measured one from the Crystallography Open Database"}, "ground_state": {"method": "r²SCAN", "program": "our DFT code", "energy_above_hull_meV_per_atom": 0, "magnetic_order": "none"}, "notes_on_the_results": {"notes": ["Charges from +2 to −4 were calculated, in a supercell of 54 atoms whose images lie 12.0 Å apart. There, at one mean-value k-point, away from Γ, VASP relaxed 28 defect structures with PBEsol, and then, with r²SCAN, the best at each charge that the defect held. A relaxation stops, often at its first step in the second functional, once it is predicted to gain under 4 meV more in the first or 8 meV in the second, and that gain is counted. One that runs out of steps may have up to 50 meV left. The size correction (after Kumagai and Oba) uses a static permittivity of 13.6.", "Aligned by the mean electrostatic potential, HSE06's valence-band top lies 0.16 eV below r²SCAN's, and its conduction-band bottom 0.25 eV above r²SCAN's, whose gap is 0.94 eV with the supercell's settings. Unless it is said below, a deep level stays put while those edges move, so its depth changes by that edge's shift.", "With r²SCAN, VASP also relaxed the states that are stable or nearly so in a larger supercell, of 128 atoms whose images lie 16.0 Å apart, and corrected them likewise. That changed their energies by −0.08 eV at +2, −0.04 eV at +1 and −0.07 eV at 0. The results include those changes, while the structures, the relaxation that follows a capture and any other state's energy are the first cell's. Counting from the valence-band top, the first cell alone gave (+2/+1) at 0.13 eV; (+1/0) at 0.56 eV.", "No negative state was found to be stable in the gap (though the crossing (0/−1) lies only 0.43 eV inside the conduction band).", "At a charge of +2, it has 4 As at 2.49 Å, where Ga had 4 As at 2.45 Å. At a charge of +1, with one unpaired electron and 77% of the atoms' spin on one Ta, it has 4 As at 2.52 Å, where Ga had 4 As at 2.45 Å. At a charge of 0, with two unpaired electrons and 76% of the atoms' spin on one Ta, it has 4 As at 2.53 Å, where Ga had 4 As at 2.45 Å.", "At a charge of +1 the defect can capture an electron from the conduction-band bottom, which frees 0.82 eV. The atoms then move, by 1.3 amu^½ Å in mass-weighted distance, and give 0.11 eV to phonons, so the emission peaks at 0.71 eV. Of that relaxation, 0.02 eV is the correction for the cell's size, mostly for the ions' polarisation beyond it. The motion and its forces are only those within the cell. By the forces that set off that motion, the phonons' mean energy is 26 meV, and so the Huang–Rhys factor is 4.5. That makes the band 0.13 eV wide at half its height in the cold, and 0.19 eV at 300 K. The two states' parabolas cross 1.1 eV up, which is the classical barrier to capture without light. Any error in HSE06's gap passes into these energies. Stiff modes rule the phonons' mean energy, so the Huang–Rhys factor is a lower bound. This isn't the light of a transition within Ta's own d or f shells, which wasn't calculated. In our tests in GaN, this method's emission peaks were 0.15 to 0.9 eV too low.", "Where Ta has a partly filled d or f shell, its levels are less sure, since r²SCAN misplaces such a shell. That near the valence-band top, and at so high a charge, (+2/+1) may not lie in the gap at all, given the error of the correction for the cell's size.", "With the Fermi level at the valence-band top, the formation energy is 6.50 eV at a charge of −2, 8.47 eV at −3 and 10.35 eV at −4. By these runs those charges are never stable, and in a larger cell the defect may not keep them.", "The functionals r²SCAN, HSE06 and DD-RSH-CAM agree that this defect can turn positive (a donor level), and that it is stable at a charge of +2, +1 and 0. A level counts here however deep it is, and needn't dope the crystal. Of the levels that can be compared, (+1/0) differs most: r²SCAN, HSE06 and DD-RSH-CAM put it 39%, 46% and 40% of the way up their gaps, and differ by 7% of the gap. These results aren't independent: each hybrid starts from r²SCAN's structures and spins and tries no other charge, and r²SCAN takes HSE06's band edges.", "Across a series of dopants on Ga's site in this crystal, r²SCAN, HSE06 and DD-RSH-CAM mostly agree on the trend of the levels that all three give as values. Among 19 dopants, 142 pairs of those levels have the same charges and lie at least 5% of the gap apart in some functional, and all three put 128 of these pairs in the same order. That leaves out any level that one of them doesn't settle, on which they may agree less. On whether a dopant can turn positive, negative, both or neither anywhere in the gap, they agree for 26 of the 29 whose stable charges all three give.", "The remaining notes are on the crystal's structure and ground state.", "At its size, the gap in r²SCAN is typically 20 to 40% too narrow, by our tests, and can be under half the real one."]}, "run_times": {"this_property": ["Our DFT code, r²SCAN single point (2 atoms, 6×6×6 k-mesh): 3 s on 4 vCPUs (AMD EPYC).", "Our DFT code, HSE06 single point with band energies (2 atoms, 7×7×7 k-mesh, bands at 1 k-point): 8 s on 16 vCPUs (AMD EPYC).", "Our DFT code, r²SCAN single point with band energies (2 atoms, 7×7×7 k-mesh, bands at 4 k-points): 4 s on 4 vCPUs (AMD EPYC).", "Our DFT code, r²SCAN DFPT Γ-point phonons, permittivity and Born charges with their ground state (2 atoms, 8×8×8 k-mesh, further k-points of its own for the field's response): 16 s on 4 vCPUs (Intel Xeon).", "pydefect, finite-size charge corrections, 33 runs: 1 to 3 s each on 4 vCPUs (AMD EPYC), summing to 83 s.", "Its runs, timed or not, include those on the perfect crystal, and any on an element, but not those behind its hull of competing phases."]}}